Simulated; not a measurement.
{"formula": "PdS2O7", "space_group": "P2_1/c", "property": "surface energy and band edges", "of": {"face": "(1 2 -1)", "termination": "half a plane of O, with 2 O at 0.59 Å, half a plane of O at 0.82 Å and SO2 at 1.30 Å beneath it as cut"}, "method": {"name": "r²SCAN on a slab, with HSE06 for the band edges that are marked so", "program": "dft", "known_error": "Magnets with a gap are untested, and on ten faces of other crystals ionisation energies were on average 0.8 eV too low in r²SCAN and 0.4 eV off in HSE06, and up to 1.7 and 1.1 too low."}, "notes": ["The slab was started in the crystal's magnetic order, and no other was tried at the face.", "The band edges are the crystal's own, and leave out the face's states in the gap.", "The moments are sizes, for each element's outermost atoms, however deep those lie. Each is within a sphere whose radius is about 0.4 of its atom's shortest bond, so a change in that bond at the face changes the value by that alone.", "The cut isn't flat, but goes round some atoms.", "The cut breaks 6.0 Pd–O (2.19 to 2.26 Å) bonds per nm², for the two new faces together.", "The slab's atoms weren't shaken in DFT, so any distortion that orders the orbitals at the face may have been missed. In our tests with a U on six faces whose ions have a choice of orbitals, shaking lowered two surface energies, by 12 and 23%.", "The slab is bare and stoichiometric. A learned potential (PET-OMat) chose its cut and starting positions, from which r²SCAN relaxed it, with its middle held. A reconstruction may have been missed.", "The remaining notes are on the crystal's structure and ground state.", "r²SCAN can choose the wrong magnetic order, or give one to a crystal that really has none."], "caution": "The crystal's structure or ground state is in some doubt; see the notes after the results.", "values": {"surface_energy_J_per_m2": 0.35, "ionisation_energy_eV": 7.98, "electron_affinity_eV": 5.99, "ionisation_energy_hse06_eV": 8.94, "electron_affinity_hse06_eV": 5.38, "gap_at_face_eV": 0.83, "filled_surface_states_above_valence_top_eV": 0.3, "empty_surface_states_below_conduction_bottom_eV": 0.86, "tensile_surface_stress_averaged_over_directions_N_per_m": 1.2, "outer_atoms_move_out_from_slab_middle_A": {"O": 0.08}, "moment_within_spheres_of_topmost_atoms_μB": {"Pd": 1.34}, "their_moment_within_spheres_in_the_crystal_μB": {"Pd": 1.4}}, "structure": {"cell": {"a": 5.075, "b": 12.904, "c": 9.429, "beta": 121.2}, "sites": [["Pd", "4e", 0.1268, 0.1505, 0.3309], ["S", "4e", 0.2795, 0.6885, 0.5836], ["S", "4e", 0.3704, 0.0226, 0.6953], ["O", "4e", 0.0061, 0.1818, 0.0747], ["O", "4e", 0.1948, 0.5167, 0.2664], ["O", "4e", 0.22, 0.1091, 0.5829], ["O", "4e", 0.2516, 0.7484, 0.7057], ["O", "4e", 0.3167, 0.5676, 0.6465], ["O", "4e", 0.4461, 0.2112, 0.922], ["O", "4e", 0.4808, 0.5566, 0.1303]], "relaxed_in": "r²SCAN", "starting_structure": "a calculated one from the Materials Project", "slab": {"atoms": 200, "thickness_A": 19.9, "surface_cell": {"a": 8.07, "b": 16.42, "gamma": 90.8}}}, "ground_state": {"method": "r²SCAN", "program": "dft", "energy_above_hull_meV_per_atom": 0, "magnetic_order": "antiferromagnetic"}, "notes_on_the_results": {"notes": ["The remaining notes are on the crystal's structure and ground state.", "Without a U, the gap in r²SCAN of a compound with moments on an open d shell can be several times too narrow."]}, "run_times": {"this_property": ["The learned potential PET-OMat, first guess at the structure, which DFT may not use (40 atoms): 21 s on 4 vCPUs (AMD EPYC).", "The learned potential PET-OMat, screening and relaxations of candidate slabs, 5 runs: from 7 s (at most 96 atoms) to 17 min (at most 200 atoms, 11 faces) on 16 vCPUs, summing to 31 min.", "r²SCAN relaxation in a fixed cell, 6 runs (spin-polarised, cell with vacuum): from 3.2 min (120 atoms, 4 k-points, 9 steps) to 12 min (200 atoms, 6 k-points, 10 steps) on 16 vCPUs, summing to 43 min.", "r²SCAN single point, 12 runs (spin-polarised): from 51 s (40 atoms, 36 k-points) to 7.2 min (200 atoms, 8 k-points, cell with vacuum) on 16 vCPUs, summing to 36 min.", "r²SCAN single point with band energies, 4 runs (spin-polarised): from 31 s (40 atoms, 16 k-points, bands at 1 k-point) to 24 min (200 atoms, 6 k-points, bands at 12 k-points, cell with vacuum) on 16 vCPUs, summing to 41 min.", "HSE06 single point with band energies (40 atoms, 16 k-points, bands at 1 k-point, spin-polarised): 82 s on 32 vCPUs (AMD EPYC).", "HSE06 single point, 3 runs (spin-polarised, cell with vacuum): from 3.5 min to 12 min (both of those: 120 atoms, 2 k-points) on 16 vCPUs, summing to 25 min.", "Together these used 48 vCPU-hours.", "These runs were for 3 cuts of its faces together."]}}